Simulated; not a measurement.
{"property": "segregation of a dopant, solute or vacancy to a planar fault", "host": "Al", "host_structure": "fcc", "fault": "coherent twin boundary on (1 1 1)", "guest": "Ni on a site of Al", "series": ["Guests on sites of Al at the coherent twin boundary on (1 1 1) in fcc Al"], "definition": "A segregation energy is that of the cell with the guest at a site, less that with it at the reference, 9.2 Å from the fault's middle. A negative one means that the fault binds the guest.", "method": "r²SCAN in VASP 6.6.1, with plane waves and PAW, in a fixed periodic cell of 192 sites, in which the faults lie 18 Å apart and the guest 9.8 Å from its images. The learned potential PET-MAD, which knows no charge, relaxed 15 starts, with the guest or its neighbours pushed off each site. r²SCAN relaxed every atom, from each ideal site, with no shake to break a start's symmetry. It took the PAW files Al and Ni, and our own optimiser moved the atoms. Any Bader charges are critic2's, on VASP's grid, and any moments are within the PAW spheres. The plane waves had a cutoff of 350 eV, with Gaussian smearing of 0.2 eV, and energies are taken to zero width. It was relaxed on 4×4×1 k-points, and its energy is on 10×10×2. Each final structure was run with and without spin, on the coarser mesh, and the lower state kept. PBEsol and RPBE repeated the main sites as single points on r²SCAN's structures, at 350 and 350 eV. The structures were scaled by 1.007 for PBEsol and 1.018 for RPBE, which brings the pure host to that functional's own volume. There is no spin–orbit coupling, and no vibration or temperature. Neighbours are listed out to 3.44 Å, or to 1.22 times the nearest one's distance if that is more. The clean fault's and the perfect crystal's values are from smaller cells, with their own meshes and cutoffs.", "known_errors": "No segregation energy has been checked directly. The changes that they imply in an intrinsic fault's energy missed their check against four measured alloys of Cu and Ag, with 5 to 10% of solute: all fell, as measured, but the median error was 75% (8 mJ/m²), and the three of Cu fell too far. Wider or longer cells, or denser k-meshes, moved the energies of ten substitutional solutes in nonmagnetic elemental metals by 0.005 eV (5%) on average, and at most by 0.02. Larger cells weren't tried in compounds. A search with three times the starts and no symmetry changed one of 13 cases drawn at random, none of them an interstitial, by over 0.01 eV. That was Ni in TiN, by 0.06, which can leave its site in several directions. A metal's expansion is an estimate, corrected by the finer mesh's stress and a guessed stiffness, and can differ by 0.05 Å from its relaxed structure's. Any checks and tests that are quoted were made in another program, our DFT code, on like cells. On six nonmagnetic solutes in metals, the two programs' segregation energies differed on average by 0.005 eV (6%) in r²SCAN, and 0.006 (9%) in PBEsol and RPBE.", "segregation_energy_on_the_site_nearest_the_fault's_middle_eV": {"r2SCAN": 0.023, "PBEsol": 0.032, "RPBE": 0.033}, "agreement": "The methods agree on the sign. They span 0.01, or 34% of their mean size.", "lowest_site_near_the_fault": {"height_ang": -4.62, "segregation_energy_eV": {"r2SCAN": -0.02, "PBEsol": -0.021, "RPBE": -0.02}}, "sites": [{"height_ang": 0.0, "segregation_energy_eV": {"r2SCAN": 0.023, "PBEsol": 0.032, "RPBE": 0.033}, "r2SCAN": {"without_the_guest": {"stacking": "hexagonal", "neighbours_ang": "6 Al at 2.821, 6 Al at 2.838"}, "neighbours_ang": "12 Al at 2.747", "move_off_the_site_ang": 0.0, "bader_charge_e": -1.1, "segregation_on_the_coarser_mesh_eV": -0.012}}, {"height_ang": -2.32, "segregation_energy_eV": {"r2SCAN": 0.083, "PBEsol": 0.077, "RPBE": 0.072}, "r2SCAN": {"without_the_guest": {"stacking": "cubic", "neighbours_ang": "9 Al at 2.820, 3 Al at 2.838"}, "neighbours_ang": "3 Al at 2.662, 6 Al at 2.744, 3 Al at 2.839", "move_off_the_site_ang": 0.1, "bader_charge_e": -1.1, "segregation_on_the_coarser_mesh_eV": 0.038}}, {"height_ang": -4.62, "segregation_energy_eV": {"r2SCAN": -0.02, "PBEsol": -0.021, "RPBE": -0.02}, "r2SCAN": {"without_the_guest": {"stacking": "cubic", "neighbours_ang": "9 Al at 2.820, 3 Al at 2.824"}, "neighbours_ang": "6 Al at 2.736, 6 Al at 2.746", "move_off_the_site_ang": 0.0, "bader_charge_e": -1.0, "segregation_on_the_coarser_mesh_eV": -0.059}}, {"height_ang": -6.93, "segregation_energy_eV": {"r2SCAN": 0.001}, "r2SCAN": {"without_the_guest": {"stacking": "cubic", "neighbours_ang": "12 Al at 2.822"}, "neighbours_ang": "6 Al at 2.739, 6 Al at 2.747", "move_off_the_site_ang": 0.0, "bader_charge_e": -1.0, "segregation_on_the_coarser_mesh_eV": -0.014}}, {"height_ang": -9.24, "role": "the reference", "stands_at_eV": 0.0, "r2SCAN": {"without_the_guest": {"stacking": "cubic", "neighbours_ang": "12 Al at 2.821"}, "neighbours_ang": "6 Al at 2.737, 6 Al at 2.748", "move_off_the_site_ang": 0.0, "bader_charge_e": -1.0}}], "change_in_the_fault's_energy_for_each_percent_of_those_sites_mJ_per_m2": {"about": "It's an estimate for dilute guests spread at random, with no segregation. One part sums the energies on the 5 atomic planes of Al nearest the fault, and is uncertain by about 0.6, from the reference alone. The other is from the clean fault's energies in our DFT code under biaxial strains of ±2%, as each per cent changes the lattice by −0.183%, taken as alike along all axes.", "r2SCAN": 3.3, "its_parts": {"from_the_sites": 3.5, "from_the_lattice": -0.1}}, "relaxation_volume_at_the_reference_from_the_cell's_pressure_r2SCAN_ang3": -8.7, "clean_fault_r2SCAN": {"energy_mJ_per_m2": 64.7, "expansion_along_the_normal_ang": 0.02, "volume_for_each_site_ang3": 15.91}, "perfect_crystal_r2SCAN": {"space_group": "Fm-3m (225)", "unstrained_cell_to_which_the_indices_refer": {"a_ang": 3.989, "b_ang": 3.989, "c_ang": 3.989, "alpha": 90.0, "beta": 90.0, "gamma": 90.0}, "bulk_modulus_at_fixed_shape_and_sites_GPa": 93}, "structures_r2SCAN": {"about": "The atoms are those nearest the guest, in Å from it, with z along the fault's normal.", "cell_ang": [[8.462, -4.885, 0.0], [0.0, 9.771, 0.0], [0.0, 0.0, 36.941]], "at_a_height_of_0.0_ang": ["Ni 0.000 0.000 0.000", "Al -1.372 0.792 -2.243", "Al -1.372 0.792 2.243", "Al 0.000 -1.584 -2.243", "Al 0.000 -1.584 2.243", "Al 1.372 0.792 -2.243", "Al 1.372 0.792 2.243", "Al 1.363 2.387 0.000", "Al 2.748 -0.013 0.000", "Al -1.385 -2.374 0.000", "Al 1.385 -2.374 0.000", "Al -2.748 -0.013 0.000", "Al -1.363 2.387 0.000", "Al -2.837 -1.638 -2.312", "Al -2.837 -1.638 2.312", "Al 2.837 -1.638 -2.312", "Al 2.837 -1.638 2.312", "Al 0.000 3.276 -2.312", "Al 0.000 3.276 2.312", "Al -1.406 -0.812 -4.577", "Al -1.406 -0.812 4.577", "Al 0.000 1.623 -4.577", "Al 0.000 1.623 4.577", "Al 1.406 -0.812 -4.577", "Al 1.406 -0.812 4.577", "Al 4.209 0.804 -2.295", "Al 4.209 0.804 2.295", "Al -2.801 3.244 -2.295", "Al -2.801 3.244 2.295", "Al -1.409 -4.047 -2.295"], "at_the_reference": ["Ni 0.000 0.000 0.000", "Al 1.371 0.792 -2.232", "Al -1.371 -0.792 2.232", "Al 1.371 -0.792 2.232", "Al 0.000 -1.583 -2.232", "Al 0.000 1.583 2.232", "Al -1.371 0.792 -2.232", "Al 1.374 2.380 0.000", "Al 2.748 0.000 0.000", "Al -1.374 -2.380 0.000", "Al 1.374 -2.380 0.000", "Al -2.748 0.000 0.000", "Al -1.374 2.380 0.000", "Al 2.836 1.637 2.296", "Al -2.836 -1.637 -2.296", "Al 0.000 -3.275 2.296", "Al 2.836 -1.637 -2.296", "Al -2.836 1.637 2.296", "Al 0.000 3.275 -2.296", "Al 1.406 0.812 4.569", "Al -1.406 -0.812 -4.569", "Al 0.000 -1.624 4.569", "Al 1.406 -0.812 -4.569", "Al -1.406 0.812 4.569", "Al 0.000 1.624 -4.569", "Al -4.210 -0.805 2.283", "Al 2.802 3.244 -2.283", "Al -2.802 -3.244 2.283", "Al 4.210 0.805 -2.283", "Al -1.408 -4.049 -2.283"]}, "run_times": ["r²SCAN relaxation of the perfect crystal, in VASP (1 atoms): 258 s on 16 vCPUs (AMD EPYC).", "r²SCAN relaxation of a fault, with single points of it and of the perfect crystal, in VASP (16 atoms): 1,008 s on 32 vCPUs (AMD EPYC).", "a search of a guest's sites and forms on the learned potential PET-MAD (192 atoms): 83 s on 16 vCPUs (AMD EPYC).", "r²SCAN runs of the wide cell without a guest, in VASP, 2 runs (192 atoms): 2,449 to 6,340 s each on 32 vCPUs (AMD EPYC).", "r²SCAN relaxation and single point of a guest at one site, in VASP, 5 runs (192 atoms): 6,270 to 13,556 s each on 32 vCPUs (AMD EPYC).", "PBEsol search for the perfect crystal's volume, in VASP (1 atoms): 50 s on 16 vCPUs (AMD EPYC).", "PBEsol single points on r²SCAN's structures, in VASP, 4 runs (192 atoms): 1,771 to 3,961 s each on 32 vCPUs (AMD EPYC, Intel Xeon).", "RPBE search for the perfect crystal's volume, in VASP (1 atoms): 55 s on 16 vCPUs (AMD EPYC).", "RPBE single points on r²SCAN's structures, in VASP, 4 runs (192 atoms): 3,612 to 5,403 s each on 32 vCPUs (AMD EPYC)."]}